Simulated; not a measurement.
{"property": "core-level binding energies and their shifts (XPS)", "surface": "bare monoclinic ZrO₂(-111)", "species": "F2 (fluorine), after a reaction on the surface. It is split into 2 × F (bonded to the surface's Zr). Within the adsorbate 1 F–F bond opened. Within the slab 2 Zr–O bonds opened and 2 Zr–O and 1 O–O bonds formed.", "structure_from": "r²SCAN+rVV10 in our DFT code relaxed it, after a search with a learned potential. That search was for the whole adsorbate and met this product on the way, so other products may lie lower, and the barrier to it wasn't calculated. In that functional it lies at -4.47 eV from the clean slab and the free adsorbate.", "series": ["Core levels of the products of the adsorption of the halogens on bare monoclinic ZrO₂(-111), changing the halogen", "Core levels of the products of the adsorption of fluorinating gases on bare monoclinic ZrO₂(-111), changing the gas", "Core levels of the products of the adsorption of F2 on bare oxides, changing the oxide", "Core levels of the products of the adsorption of F2 on monoclinic ZrO₂(-111), changing how the surface is ended"], "slab": "The slab was cut from the bulk crystal, with 3 trilayers, of which the lowest is held. Its back is bare and relaxed. Here its cell has 72 O, 36 Zr and 2 F in all, on 1.33 nm², which makes 0.75 of the added species per nm².", "definition": "A binding energy is the energy that takes one electron out of that atom's core shell, with the other electrons relaxed and the nuclei held, as in the main line of an X-ray photoelectron spectrum (XPS). It counts from the clean face's vacuum level, with the substrate's own lines held where they are on the clean face, as spectra are aligned in practice. A measured spectrum counts from the sample's Fermi level, and so lies several eV lower, so it's the distances between the lines here, the substrate's included, that compare with one. A shift is this line less the other, so that a positive one is a higher binding energy. Its initial-state part is the change in the depth of the shell's Kohn–Sham level without a hole, and its final-state part is the rest, which is negative where the hole is better screened. Satellites, multiplets and vibrations are left out.", "method": "Plane-wave PAW DFT in VASP 6.6.1, in r²SCAN, HSE06 and PBEsol, all on that one structure, with a cutoff of 450 eV, real-space projectors, Gaussian smearing of 0.05 eV, the Γ point, and the Coulomb kernel cut off across the vacuum. The PAW files are O, Zr_sv and F. Each energy is the difference of two self-consistent total energies, with and without the hole (ΔSCF). The hole is spherical and has no spin, and the rest of the core is frozen. The runs have no spin. The electron leaves the slab. Our own classical correction turns the thin slab, with a hole in every cell, into a thick solid with one hole. It treats the hole as a charge in a layered dielectric (after Komsa and Pasquarello, Phys. Rev. Lett. 110, 095505, 2013), whose permittivity is the slab's own answer to a field in r²SCAN. With a hole the bands' fillings are held, with few or no empty bands, so VASP's warnings of too few bands and of their order are expected. The energy is minimised until a step gains under 3 meV, or for at most 16 steps (twice, if those still gain over 30), in PBEsol from the ground state's orbitals, and then in each other functional from the last one's. That aims at the state which grows out of the ground state, though where the hole pulls an empty level down, electrons can drift into it. Charges are Bader's, from critic2, and count the hole's own. They're only a rough guide to a shift, since a hole makes its atom's basin swell, and the border between two atoms of one element moves easily. So a species' gain of Bader electrons overstates what the hole draws from the slab, most of all where its atom is bonded to the surface. A bond here is a distance within about 0.4 Å of the sum of two covalent radii.", "scale": "The calculation gives only differences, so each functional is made to match one measured line of each element, which no shift depends on: F 1s at 694.31 eV in HF gas (as given by Beach, 1985); Zr 3d5/2 at 178.8 eV from the Fermi level in zirconium (as given by the X-Ray Data Booklet), with HSE06 made to match r²SCAN on ZrCl4 gas instead; O 1s at 539.9 eV in H2O gas (as given by Ozaki et al., 2016). ", "known_errors": "Our lab check was on OH, water and small molecules on oxides, half of them on TiO₂. r²SCAN missed 14 measured shifts between two lines of one element in one sample by 0.30 eV on average, or 11% of their mean size (HSE06 by 0.31 eV and PBEsol by 0.29 eV), and by 1.1 at most, and had the right sign in 14 of the 14 of 0.2 eV or more. It missed 4 distances between lines of unlike elements by 0.34 eV on average, or 0.16% (HSE06 by 0.26 eV and PBEsol by 0.53 eV), and by 0.5 at most. That met our own marks. It had no case like this one, with such a species on this sort of substrate, so these values' errors may be larger. A transition metal's own line in a compound is less sure: r²SCAN missed 6 measured shifts of Ti, Cr, Fe and Co between gases by 0.45 eV on average, or 18% (HSE06 by 0.30 eV). The scale of Zr is set in a metallic crystal, and carries over to other materials less well. On such scales r²SCAN's binding energies of gases were off from measurements by -0.1 to +0.1 eV for Sn, -1.2 to -0.3 eV for Ti, -1.1 to -0.3 eV for Cr, +0.3 to +0.4 eV for Fe and +0.2 to +0.9 eV for Co (at most 0.3%), and no other element was tested. A distance between such a line and another element's has that error too, and shifts between like compounds should be surer. On the molecules by which we chose the PAW files, r²SCAN's shifts differed on average from those of all-electron PySCF, whose whole core relaxes, by 0.03 eV for F (3%; 8 molecules; 0.01 eV in the final-state part alone), 0.05 eV for Zr (2%; 4 molecules; 0.05 eV in the final-state part alone) and 0.03 eV for O (2%; 8 molecules; 0.05 eV in the final-state part alone). In tests on a few insulators and semiconductors, a line moved by 0.03 eV on average and 0.16 at most with the holes twice as far apart, at the same coverage (21 holes, in PBEsol); by 0.03 eV on average and 0.10 at most with a thicker slab (9 holes, in PBEsol); by 0.01 eV on average and 0.08 at most with a finer k-mesh (15 holes, in PBEsol); by 0.03 eV on average and 0.13 at most with a cutoff of 600 eV and exact projectors (9 holes, in r²SCAN). Between our thin slabs of one compound, the distance of the substrate's own lines from each other varies by up to about 0.4 eV (0.7 in SrTiO₃). No shift of a surface species from a free molecule was checked against measurements, and such a one also has the error of the face's vacuum level. The lines are for this coverage, and include the field of the species in the other cells. In three PBEsol tests outside metals, a quarter of the coverage moved a line by 0.14 to 0.37 eV, or 14 to 27% of the species' change to the vacuum level. A line also depends on its structure: bonds 0.02 Å shorter moved one molecule's Hf 4f by 0.22 eV.", "substrate": {"about": "Its own lines are of a hole on one atom near the clean slab's middle, which is only 4 Å under its outermost atoms, moved by their initial-state shifts to the mean of that element's atoms there.", "binding_energy_eV": {"Zr 3d5/2": {"r²SCAN": 186.73, "HSE06": 186.76, "PBEsol": 186.43}, "O 1s": {"r²SCAN": 535.15, "HSE06": 535.18, "PBEsol": 535.34}}, "standard_deviation_of_those_atoms'_levels_in_r²SCAN_eV": {"Zr": 0.09, "O": 0.29}, "electronic_permittivity_in_the_slab's_middle_in_r²SCAN": 4.9, "change_of_the_vacuum_level_from_the_clean_face's_in_r²SCAN_eV": 0.03}, "lines": [{"line": "F 1s", "atom": "F1", "which_is": "F, bonded to 3 Zr of the surface", "atoms_like_it_with_itself": 1, "bond_lengths_ang": {"surface Zr": [2.15, 2.41, 2.45]}, "height_over_the_clean_face's_outermost_heavy_atom_ang": -0.4, "binding_energy_eV": {"r²SCAN": 690.34, "HSE06": 690.32, "PBEsol": 690.3}, "shifts": [{"from": "free F2's F bonded to F", "eV": {"r²SCAN": -6.4, "HSE06": -6.41, "PBEsol": -6.54}, "initial-state_part_in_r²SCAN_eV": -3.25, "final-state_part_in_r²SCAN_eV": -3.15}], "in_r²SCAN": {"bader_charge_without_and_with_the_hole_e": [-0.8, -0.04], "species'_gain_of_bader_electrons_with_the_hole": 0.24, "correction_for_the_hole's_images_already_included_eV": 2.18}}, {"line": "F 1s", "atom": "F2", "which_is": "F, bonded to 2 Zr of the surface", "atoms_like_it_with_itself": 1, "bond_lengths_ang": {"surface Zr": [2.14, 2.36]}, "height_over_the_clean_face's_outermost_heavy_atom_ang": 0.3, "binding_energy_eV": {"r²SCAN": 689.71, "HSE06": 689.68, "PBEsol": 689.72}, "shifts": [{"from": "free F2's F bonded to F", "eV": {"r²SCAN": -7.04, "HSE06": -7.05, "PBEsol": -7.13}, "initial-state_part_in_r²SCAN_eV": -3.89, "final-state_part_in_r²SCAN_eV": -3.15}], "in_r²SCAN": {"bader_charge_without_and_with_the_hole_e": [-0.78, -0.02], "species'_gain_of_bader_electrons_with_the_hole": 0.25, "correction_for_the_hole's_images_already_included_eV": 2.26}}, {"line": "Zr 3d5/2", "atom": "Zr3", "which_is": "surface Zr bonded to 5 O, and to 2 F of the species", "atoms_like_it_with_itself": 2, "bond_lengths_ang": {"O": [1.99, 2.08, 2.14, 2.15, 2.22], "species F": [2.36, 2.45]}, "height_over_the_clean_face's_outermost_heavy_atom_ang": -0.7, "binding_energy_eV": {"r²SCAN": 187.28, "HSE06": 187.35, "PBEsol": 186.95}, "shifts": [{"from": "the substrate's own line", "eV": {"r²SCAN": 0.55, "HSE06": 0.59, "PBEsol": 0.53}, "initial-state_part_in_r²SCAN_eV": 0.42, "final-state_part_in_r²SCAN_eV": 0.13}], "in_r²SCAN": {"bader_charge_without_and_with_the_hole_e": [2.66, 2.71], "correction_for_the_hole's_images_already_included_eV": 2.13}}, {"line": "O 1s", "atom": "O4", "which_is": "surface O bonded to O and 3 Zr", "atoms_like_it_with_itself": 1, "bond_lengths_ang": {"O": [1.48], "Zr": [2.2, 2.2, 2.68]}, "height_over_the_clean_face's_outermost_heavy_atom_ang": -2.5, "doubt": "Its energy was slow to settle, probably as electrons drifted into a level that the hole pulls down. So every functional's value may include some or all of that transfer, and a measured line may be split, or lie higher. ", "binding_energy_eV": {"r²SCAN": 537.34, "HSE06": 537.47, "PBEsol": 537.43}, "shifts": [{"from": "the substrate's own line", "eV": {"r²SCAN": 2.19, "HSE06": 2.29, "PBEsol": 2.09}, "initial-state_part_in_r²SCAN_eV": 1.93, "final-state_part_in_r²SCAN_eV": 0.26}], "in_r²SCAN": {"bader_charge_without_and_with_the_hole_e": [-0.68, -0.41], "correction_for_the_hole's_images_already_included_eV": 2.03}}, {"line": "O 1s", "atom": "O5", "which_is": "surface O bonded to O and 3 Zr", "atoms_like_it_with_itself": 1, "bond_lengths_ang": {"O": [1.48], "Zr": [2.21, 2.22, 2.28]}, "height_over_the_clean_face's_outermost_heavy_atom_ang": -2.5, "doubt": "Its energy was slow to settle, probably as electrons drifted into a level that the hole pulls down. So every functional's value may include some or all of that transfer, and a measured line may be split, or lie higher. ", "binding_energy_eV": {"r²SCAN": 537.69, "HSE06": 537.8, "PBEsol": 537.81}, "shifts": [{"from": "the substrate's own line", "eV": {"r²SCAN": 2.54, "HSE06": 2.62, "PBEsol": 2.47}, "initial-state_part_in_r²SCAN_eV": 2.39, "final-state_part_in_r²SCAN_eV": 0.15}], "in_r²SCAN": {"bader_charge_without_and_with_the_hole_e": [-0.72, -0.46], "correction_for_the_hole's_images_already_included_eV": 2.03}}, {"line": "Zr 3d5/2", "atom": "Zr6", "which_is": "surface Zr bonded to 6 O, and to F of the species", "atoms_like_it_with_itself": 1, "bond_lengths_ang": {"O": [1.99, 2.07, 2.07, 2.16, 2.33, 2.68], "species F": [2.15]}, "height_over_the_clean_face's_outermost_heavy_atom_ang": -1.2, "binding_energy_eV": {"r²SCAN": 187.11, "HSE06": 187.17, "PBEsol": 186.78}, "shifts": [{"from": "the substrate's own line", "eV": {"r²SCAN": 0.38, "HSE06": 0.4, "PBEsol": 0.36}, "initial-state_part_in_r²SCAN_eV": 0.24, "final-state_part_in_r²SCAN_eV": 0.14}], "in_r²SCAN": {"bader_charge_without_and_with_the_hole_e": [2.65, 2.69], "correction_for_the_hole's_images_already_included_eV": 2.08}}, {"line": "Zr 3d5/2", "atom": "Zr7", "which_is": "surface Zr bonded to 8 O", "atoms_like_it_with_itself": 2, "bond_lengths_ang": {"O": "2.07 to 2.26"}, "height_over_the_clean_face's_outermost_heavy_atom_ang": -4.6, "binding_energy_eV": {"r²SCAN": 186.63, "HSE06": 186.67, "PBEsol": 186.31}, "shifts": [{"from": "the substrate's own line", "eV": {"r²SCAN": -0.1, "HSE06": -0.09, "PBEsol": -0.12}, "initial-state_part_in_r²SCAN_eV": -0.07, "final-state_part_in_r²SCAN_eV": -0.03}], "in_r²SCAN": {"bader_charge_without_and_with_the_hole_e": [2.65, 2.71], "range_of_the_like_atoms'_initial-state_shifts_from_this_one_eV": [0.0, 0.1], "correction_for_the_hole's_images_already_included_eV": 1.95}}], "agreement_of_the_functionals": {"shifts_whose_sign_they_agree_on": 6, "shifts_whose_sign_they_disagree_on": 0, "other_shifts_within_0.1_eV_of_zero_in_one_or_more": 1, "their_mean_span": "0.10 eV, or 4% of the shifts' mean size"}, "clean_face's_top_atoms'_binding_energies_in_r²SCAN_eV": ["O bonded to 2 Zr, 0.0 Å deep: 534.21", "Zr bonded to 6 O, 1.4 Å deep: 186.75", "O bonded to 3 Zr, 0.4 Å deep: 534.88", "Zr bonded to 7 O, 1.4 Å deep: 186.50", "O bonded to 4 Zr, 2.1 Å deep: 535.05", "O bonded to 3 Zr, 0.9 Å deep: 534.73", "O bonded to 3 Zr, 2.5 Å deep: 534.99"], "structure": {"about": "In Å, with z along the outward normal. The atoms with lines are numbered, and the rest of the species and the slab's nearest atoms follow.", "cell_ang": [[11.97, 0.0, 0.0], [-4.981, 11.115, 0.0], [0.0, 0.0, 20.0]], "atoms": ["F1 0.00 0.00 0.00", "F2 -1.26 1.86 0.72", "Zr3 0.85 2.28 -0.25", "O4 1.73 0.06 -2.08", "O5 1.94 1.53 -2.03", "Zr6 0.54 -1.95 -0.75", "Zr7 1.90 0.84 -4.13", "O 0.45 -2.20 -2.73", "O 2.41 1.28 0.46", "O -0.08 0.30 -3.90", "O 1.65 -3.69 -0.69", "O -0.76 -3.39 -0.04", "O 2.25 3.79 -0.55", "O 1.64 0.83 -6.23", "O 2.45 -1.13 -4.68", "Zr -2.12 0.72 -0.88", "O -0.13 4.16 0.04", "O -0.73 2.14 -1.71", "O 2.58 -1.44 -0.24", "Zr 3.56 0.39 -0.91", "O 0.80 2.75 -4.17", "O 3.98 0.49 -3.34", "O 3.23 2.50 -4.88", "O -1.59 -1.29 -1.44", "O -3.30 2.49 -1.01", "O 4.62 2.31 -1.49", "Zr -2.03 4.13 -0.97", "Zr 3.63 -3.06 -0.99", "Zr -1.16 2.17 -3.86", "Zr 2.86 2.41 -6.95", "Zr 0.32 -5.31 -0.50"]}, "run_times": ["the ground state of a slab in VASP, in PBEsol and then r²SCAN and then HSE06, with its answer to a field (110 atoms): 2,295 s on 16 vCPUs (Intel Xeon).", "a core hole of a slab in VASP, in PBEsol and then r²SCAN and then HSE06, 7 runs (110 atoms): 1,295 to 1,974 s each on 16 vCPUs (AMD EPYC, Intel Xeon)."]}